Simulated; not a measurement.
{"formula": "AgAu2Zn4", "space_group": "R-3m", "property": "relaxed structure and formation energy", "method": {"name": "r²SCAN", "program": "our DFT code", "known_error": "On alloys and other crystals with few anions or none in our tests, it missed measured formation enthalpies by 0.05 eV per atom and volumes by 1.5% on average. Its competing phases and elements may have used any of our builds. Put on one zero, their energies agreed within 0.13 meV per atom in nine of ten, but about one magnetic run in fifty ended in another state."}, "notes": ["A learned potential took the relaxation's first steps, and DFT finished it. No distortion of lower symmetry was looked for, except any that an order of spins or orbitals brings, so the crystal may be unstable against one.", "The values with spin–orbit coupling rest on a further run, with no atom moved. All the others leave it out. In our tests on six compounds, our DFT code and VASP differed by 0.01 eV per atom on average in the coupling's effect on the formation energy.", "The hull is built from a list of measured and predicted phases of these elements, in the same method. Most of those were relaxed by a learned potential and then loosely by DFT, which in a few left the potential's cell as it was.", "In our tests the cohesive energies of 22 transition metals missed by 0.4 eV per atom on average, and a compound carries its elements' errors in proportion.", "The states at the Fermi level are averaged over about 0.1 eV.", "A label such as Zn1 counts that element's sites, in the structure's order.", "The formation energy is relative to fcc Ag, fcc Au and hcp Zn.", "Our list of phases has no other structure of this formula, so none was compared."], "values": {"formation_energy_eV_per_atom": -0.175, "energy_above_hull_meV_per_atom": 0, "cohesive_energy_eV_per_atom": 2.4, "band_gap_eV": 0.0, "states_at_fermi_level_per_eV_per_atom": 0.27, "unenhanced_sommerfeld_coefficient_mJ_per_K2_per_mol_of_atoms": 0.64, "density_g_per_cm3": 10.93, "volume_Å3_per_atom": 16.57, "magnetic_order": "none", "formation_energy_with_spin_orbit_eV_per_atom": -0.188, "band_gap_with_spin_orbit_eV": 0.0, "states_at_fermi_level_with_spin_orbit_per_eV_per_atom": 0.27, "dimensions_of_bonding": 3, "is_polar": false, "nearest_neighbours_Å": {"Au–Zn": 2.56, "Ag–Zn": 2.7}, "neighbours": {"Ag": "8 Zn (2 at 2.70 and 6 at 2.76 Å) and 6 Au at 3.05 Å", "Au": "8 Zn at 2.56 to 2.81 Å and 3 Ag at 3.05 Å", "Zn1": "4 Au (1 at 2.56 and 3 at 2.72 Å), 1 Ag at 2.70 Å and 6 Zn (3 at 2.97 and 3 at 2.99 Å)", "Zn2": "4 Au (3 at 2.60 and 1 at 2.81 Å), 3 Ag at 2.76 Å and 3 Zn at 2.99 Å"}, "lowest_mixture_of_other_formulas": [{"formula": "AuZn3", "space_group": "Pm-3n", "share_of_atoms": 0.571, "formation_energy_eV_per_atom": -0.18, "structure_is_from": "the Materials Project"}, {"formula": "AgAuZn", "space_group": "P6_3/mmc", "share_of_atoms": 0.429, "formation_energy_eV_per_atom": -0.169, "structure_is_by_analogy": true}], "energy_above_that_mixture_meV_per_atom": 0}, "structure": {"cell": {"a": 4.385, "c": 20.899}, "sites": [["Ag", "3a", 0, 0, 0], ["Au", "6c", 0, 0, 0.2517], ["Zn", "6c", 0, 0, 0.1293], ["Zn", "6c", 0, 0, 0.3863]], "relaxed_in": "r²SCAN", "before_relaxation": {"source": "a calculated one from the Alexandria database", "space_group": "R-3m", "cell": {"a": 4.472, "c": 20.913}, "sites": [["Ag", "3a", 0, 0, 0], ["Au", "6c", 0, 0, 0.2525], ["Zn", "6c", 0, 0, 0.1294], ["Zn", "6c", 0, 0, 0.3878]]}}, "notes_on_the_results": {"notes": ["The relaxed crystal is itself among the listed phases, one from Alexandria.", "No lower state came from starting with parallel spins."]}, "run_times": {"relaxation_and_ground_state": ["The learned potential PET-MAD, first guess at the structure, which DFT may not use (7 atoms): 15 s on 4 vCPUs (AMD EPYC).", "Our DFT code, r²SCAN single point, 5 runs (7 atoms): from 6 s (256 k-points, light settings) to 12 s (864 k-points) on 4 vCPUs (AMD EPYC), summing to 43 s.", "Our DFT code, r²SCAN relaxation (7 atoms, 392 k-points, 6 steps): 13 s on 4 vCPUs (AMD EPYC).", "Our DFT code, r²SCAN relaxation (7 atoms, 864 k-points, 5 steps): 9 s on 16 vCPUs (AMD EPYC).", "Our DFT code, r²SCAN single point with band energies (7 atoms, 392 k-points, bands at 213 k-points): 23 s on 4 vCPUs (AMD EPYC).", "Our DFT code, r²SCAN single point with density of states (7 atoms, 196 k-points, 1,568-point k-mesh for the density of states): 12 s on 4 vCPUs (AMD EPYC).", "Our DFT code, r²SCAN+SOC single point with density of states (7 atoms, 196 k-points, 1,568-point k-mesh for the density of states): 19 s on 16 vCPUs (AMD EPYC).", "Together these used 15 vCPU-minutes."]}}